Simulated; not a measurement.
{"formula": "La3NiAg", "space_group": "C2/m", "property": "orbital make-up of the electronic states", "method": {"name": "r²SCAN, with Löwdin's projections of the states", "program": "our DFT code", "known_error": "In our tests on 61 crystals, our DFT code and VASP agreed within 0.05 eV on a centre and 1 point on a share nine times in ten, but another choice of orbitals often changes a share by 10 to 60% of itself, and typically moves a centre by 0.1 eV, or by 0.3 for an early metal's d and 0.7 for a metal's p."}, "notes": ["Our DFT code projects the states on free atoms' orbitals, made orthogonal by Löwdin's method, and our own script averages over energy, so counts and shares are approximate.", "A shell's centre is the mean energy of the middle 80% of its filled states, over all its element's atoms, and its marks are the means around their 10% and 90% points. Its count includes its share of the bonds, so a formally empty shell has one too.", "Energies are from the Fermi level, and states are counted down to −12 eV, or −17 for La 5d. A shell may have gaps between its marks, so its centre is a mean and needn't be a level. Weight in a distant band can pull a mark far out, and the centre too.", "Densities of states are of both spins, and are converged to about 5%, except beside narrow peaks and in dips. Those at the Fermi level are averaged over about 0.1 eV, so beside a steep edge they take in its tail.", "The rest of the states lies in shells that aren't named, such as most elements' outer s, or in no orbital, as between the atoms. Most metals' empty p shells aren't projected on, so their neighbours' counts and shares take in part of that weight.", "The d shell of La is wide enough to take in part of the neighbours' states, so its weight in the filled states and at the Fermi level can be too high.", "The f shell of La is empty in the free atom, so its count is mixed in from other states, and its weight in the filled states and at the Fermi level depends much on the projection.", "The remaining notes are on the crystal's structure and ground state.", "r²SCAN can give a metal moments that are too large, or that the real one lacks, and can choose the wrong order."], "values": {"filled_shells": {"La 5d": {"electrons_per_atom": 2.3, "centre_eV": -1.39, "lower_mark_eV": -3.6, "upper_mark_eV": -0.2}, "La 4f": {"electrons_per_atom": 0.1, "centre_eV": -1.27, "lower_mark_eV": -3.6, "upper_mark_eV": -0.2}, "Ni 3d": {"electrons_per_atom": 8.8, "centre_eV": -2.01, "lower_mark_eV": -2.7, "upper_mark_eV": -1.2}, "Ag 4d": {"electrons_per_atom": 9.7, "centre_eV": -5.13, "lower_mark_eV": -5.4, "upper_mark_eV": -4.8}}, "states_at_the_fermi_level_per_eV_per_atom": 0.81, "mean_states_per_eV_per_atom_in_ranges_from_the_fermi_level": {"−1.5 to 0 eV": 0.94, "−0.3 to 0 eV": 0.96, "0 to 0.3 eV": 0.87, "0 to 1.5 eV": 1.26}, "shares_at_the_fermi_level_percent": {"La 5d": 68, "Ni 3d": 7, "La 4f": 7, "Ag 4d": 1, "the rest": 18}, "states_at_the_fermi_level_per_eV_per_atom_of_its_element": {"La 5d": 0.92, "La 4f": 0.089, "Ni 3d": 0.27, "Ag 4d": 0.04}}, "structure": {"cell": {"a": 16.497, "b": 4.003, "c": 8.704, "beta": 95.84}, "sites": [["La", "4i", 0.0566, 0, 0.3054], ["La", "4i", 0.2427, 0, 0.6964], ["La", "4i", 0.3909, 0, 0.039], ["Ni", "4i", 0.216, 0, 0.0657], ["Ag", "4i", 0.4118, 0, 0.4186]], "relaxed_in": "r²SCAN", "starting_structure": "a calculated one from the Alexandria database"}, "ground_state": {"method": "r²SCAN", "program": "our DFT code", "energy_above_hull_meV_per_atom": 14, "magnetic_order": "ferromagnetic"}, "notes_on_the_results": {"notes": ["Within 1.5 eV of the Fermi level the density of states, per eV and atom and averaged over about 0.1 eV, is highest (1.64) at the upper end of that range. Within 1.5 eV of the Fermi level it is lowest (0.58) at −1.05 eV."]}, "run_times": {"this_property": ["Our DFT code, r²SCAN single point with density of states, 2 runs (10 atoms, 324 k-points, 2,312-point k-mesh for the density of states, spin-polarised): 4.0 to 5.6 min each on 16 vCPUs (AMD EPYC)."]}}